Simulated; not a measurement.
{"formula": "La3CuSnSe7", "space_group": "P6_3", "property": "second-order optical susceptibility", "method": {"name": "r²SCAN perturbation theory to third order, for the electrons at low frequency with the ions held, on the structure from r²SCAN+rVV10", "program": "The DFT code, with our own scripts for the figures over directions", "known_error": "In our tests on 17 crystals with gaps over 1.5 eV in r²SCAN, a main entry was typically 15% from the one measured with infrared light and at worst 3 times it, in NaNO₂, and small entries were far rougher."}, "notes": ["The response has local fields but no excitons, and keeps r²SCAN's own gap, which is about 1.6 eV on its k-mesh, though a mesh can miss the band edges.", "d is half of χ⁽²⁾, in Voigt's notation with x along a and z along c. Symmetry, and Kleinman's at low frequency, gives the entries that aren't listed, and all change sign in the inverted crystal.", "A powder's d is Kurtz and Perry's root mean square over orientations, which ignores phase matching. The largest d is a size, without its sign.", "Where copper's 3d shell is filled, it lies too high in r²SCAN, which tends to make the gap far too narrow, so the electrons' response may be several times too large.", "Where a cation has a lone pair, as Pb, Bi and Sn can, r²SCAN can greatly overstate the polar distortion, as it did in PbTiO₃ and Sn₂P₂S₆.", "The values leave out spin–orbit coupling.", "The remaining notes are on the crystal's structure and ground state.", "r²SCAN+rVV10 puts Cu's and Ag's filled d levels too high, so such a compound's gap is typically 0.6 to 1.1 eV too narrow, and can close."], "values": {"powder_d_pm_per_V": 16.6, "largest_d_with_pump_and_harmonic_polarised_alike_pm_per_V": 18.3, "light_polarised_for_that_d": "at θ = 60° from z, at any φ", "d_pm_per_V": {"d31": 17.7, "d33": -13.2}, "refractive_indices_for_light_polarised": {"across c": 2.857, "along c": 2.825}, "miller_ratio_pm_per_V": 0.046}, "structure": {"cell": {"a": 10.719, "c": 6.313}, "sites": [["La", "6c", 0.1372, 0.3561, 0], ["Cu", "2a", 0, 0, 0.4624], ["Sn", "2b", "1/3", "2/3", 0.5804], ["Se", "2b", "1/3", "2/3", 0.1864], ["Se", "6c", 0.0858, 0.5701, 0.7451], ["Se", "6c", 0.099, 0.2532, 0.4751]], "relaxed_in": "r²SCAN+rVV10", "starting_structure": "a calculated one from the Materials Project"}, "ground_state": {"method": "r²SCAN+rVV10", "program": "dft", "energy_above_hull_meV_per_atom": 0, "magnetic_order": "none"}, "notes_on_the_results": {"notes": ["Miller's ratio is the powder's d over the cube of the mean linear susceptibility. The run bounds its own numerical error at 0.49 pm/V in an entry of d."]}, "run_times": {"this_property": ["r²SCAN DFPT Raman tensors and χ⁽²⁾ with their ground state (24 atoms, 36 k-points, 288-point k-mesh for the field's response in a reduced basis): 82 min on 32 vCPUs (AMD EPYC)."]}}